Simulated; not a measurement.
{"formula": "CsKSiSeS2", "space_group": "C2/m", "property": "lattice thermal conductivity", "of": {"temperature_K": 300}, "method": {"name": "the phonons' Boltzmann equation with three-phonon, four-phonon and isotope scattering, and wave-like tunnelling between branches, on forces from r²SCAN+rVV10", "program": "The DFT code, phono3py 4.13 and FourPhonon 1.3, with our own scripts for the force constants", "known_error": "In our test of r²SCAN near 300 K on 7 crystals with such strongly damped phonons, it was typically a factor of 1.4 from the measured value, and mostly too low."}, "notes": ["Cs and K are ordered here on sites with like surroundings, over which a real sample may mix them at random. The conductivity is the ordered model's. Scattering by disorder is left out, so the disordered alloy's may be several times lower, above all where it mixes unlike masses.", "The conductivity is a mean over directions, for the perfect lattice as it is at 0 K, whether or not that survives to this temperature.", "The force constants were fitted to the forces in 118 randomly displaced supercells, with Born charges found by perturbation theory with r²SCAN.", "The strongest bonds set the cubic forces' share, which says little of a loosely held atom.", "The carriers' medians are weighted by the heat that each mode carries, and that of the free path needn't be the product of the other two. These medians follow whichever modes still carry the heat, so more scattering can raise them.", "Branches are counted from the lowest at each wavevector.", "The phonons' mesh has 770 wavevectors, and a listed mode's share of the heat is that of all its equivalent wavevectors together. The modes nearest Γ also stand for the longer waves that the mesh misses, so their shares, and those of the lowest frequencies, depend on the mesh. The four-phonon rates are sampled at random, so the lifetime and share of a mode that is scattered mostly that way can be far off.", "Tunnelling between branches is in the conductivity, and is left out of the shares of the heat and of the medians.", "Wavevectors q are in the reciprocal axes of the conventional cell.", "The remaining notes are on the crystal's structure and ground state.", "The gap in r²SCAN+rVV10 is typically 20 to 30% too narrow, by our tests."], "caution": "Some of these results are doubtful; see the notes after them.", "structure": {"cell": {"a": 13.539, "b": 6.922, "c": 9.914, "beta": 127.87}, "sites": [["Cs", "4i", 0.2101, 0, 0.8282], ["K", "4i", 0.423, 0, 0.637], ["Si", "4i", 0.1198, 0, 0.1813], ["Se", "4i", 0.1173, 0, 0.4027], ["S", "4g", 0, 0.2331, 0], ["S", "4i", 0.2962, 0, 0.2418]], "relaxed_in": "r²SCAN+rVV10", "starting_structure": "a calculated one from the Open Quantum Materials Database"}, "values": {"conductivity_W_per_m_K": 0.72, "conductivity_by_axis_W_per_m_K": {"a": 0.66, "b": 0.8, "c": 0.69}, "principal_conductivities_W_per_m_K": [0.66, 0.7, 0.8], "isotopically_pure_conductivity_W_per_m_K": 0.73, "conductivity_in_100_nm_grains_W_per_m_K": 0.63, "conductivity_by_axis_within_one_100_nm_grain_W_per_m_K": {"a": 0.56, "b": 0.7, "c": 0.59}, "frequency_below_which_heat_is_carried_in_100_nm_grains_cm-1": {"50%": 32, "90%": 84}, "percent_of_heat_by_the_lowest_three_branches_in_100_nm_grains": 65, "lattice_thermal_diffusivity_mm2_per_s": 0.59, "isochoric_heat_capacity_MJ_per_m3_K": 1.23, "heat_carriers": {"median_free_path_nm": 9.8, "median_speed_km_per_s": 1.8, "median_lifetime_ps": 4.9, "percent_of_heat_capacity_that_carries_half_the_heat": 1.2}, "frequency_below_which_heat_is_carried_cm-1": {"50%": 29, "90%": 68}, "percent_of_heat_by_frequency_cm-1": {"0 to 50": 80, "50 to 100": 12, "100 to 150": 2, "150 to 200": 0, "200 to 250": 0, "250 to 300": 0, "300 to 350": 0, "350 to 400": 0, "400 to 450": 1, "over 450": 4}, "percent_of_heat_by_branch": {"1": 22, "2": 28, "3": 20, "4": 5, "5": 3, "6": 4, "7 to 36": 18}, "modes_that_carry_the_most_heat": [{"branch": 3, "at": "q = (1/5, 1/11, −1/7)", "equivalent_wavevectors": 4, "frequency_cm-1": 19, "speed_km_per_s": 2.7, "lifetime_ps": 21, "percent_of_heat": 2.3}, {"branch": 3, "at": "q = (1/5, 0, −1/7)", "equivalent_wavevectors": 2, "frequency_cm-1": 17, "speed_km_per_s": 3.1, "lifetime_ps": 20, "percent_of_heat": 1.7}, {"branch": 2, "at": "q = (0, 0, 1/7)", "equivalent_wavevectors": 2, "frequency_cm-1": 14, "speed_km_per_s": 2.9, "lifetime_ps": 20, "percent_of_heat": 1.7}, {"branch": 3, "at": "q = (0, 1/11, 0)", "equivalent_wavevectors": 2, "frequency_cm-1": 16, "speed_km_per_s": 3.6, "lifetime_ps": 18, "percent_of_heat": 1.6}, {"branch": 2, "at": "q = (1/5, 0, 0)", "equivalent_wavevectors": 2, "frequency_cm-1": 11, "speed_km_per_s": 2.1, "lifetime_ps": 35, "percent_of_heat": 1.6}, {"branch": 1, "at": "q = (1/5, 1/11, 0)", "equivalent_wavevectors": 4, "frequency_cm-1": 12, "speed_km_per_s": 2.0, "lifetime_ps": 24, "percent_of_heat": 1.5}, {"branch": 2, "at": "q = (1/5, 1/11, 0)", "equivalent_wavevectors": 4, "frequency_cm-1": 17, "speed_km_per_s": 2.9, "lifetime_ps": 11, "percent_of_heat": 1.4}, {"branch": 1, "at": "q = (1/5, 0, −1/7)", "equivalent_wavevectors": 2, "frequency_cm-1": 7, "speed_km_per_s": 1.2, "lifetime_ps": 100, "percent_of_heat": 1.4}], "heat_capacity_weighted_anharmonic_linewidth_percent_of_frequency": 5.3, "that_linewidth_without_four_phonon_scattering_percent": 3.4, "cubic_forces_at_classical_thermal_displacements_percent_of_harmonic": 20, "four_phonon_percent_of_heat_carrying_phonons_scattering": 22, "tunnelling_percent_of_conductivity": 17}, "ground_state": {"method": "r²SCAN+rVV10", "program": "dft", "energy_above_hull_meV_per_atom": 2, "magnetic_order": "none"}, "notes_on_the_results": {"notes": ["The direction of the lowest principal value lies 1° from a.", "The conductivity would be 28% higher without four-phonon scattering, and 1% lower in the relaxation-time approximation.", "Our own correction for the longest sound waves, which phono3py's mesh samples poorly, gives 9% of the conductivity.", "The grains' walls are taken to scatter every phonon. The conductivity in grains includes 0.13 W/(m K) of tunnelling, which was calculated again with the walls' scattering added to the modes' widths. The values by axis within one grain include tunnelling.", "Tunnelling isn't calculated again for the mean values without four-phonon scattering and with one isotope of each element, but is held at 0.12 W/(m K).", "By the fitted force constants, the lowest optical mode at Γ is 42 cm⁻¹, moving the atoms mostly along b, with 64% of its kinetic energy on Se and 24% on K; and the lowest mode of the waves that double the cell, at the zone-boundary point q = (1, 0, 0), is 18 cm⁻¹, moving the atoms mostly along b, with 67% of its kinetic energy on Se and 19% on K. Under 40 cm⁻¹ the fit can be off by tens of cm⁻¹, and can hide a weak instability. A mode can be low because its atoms are heavy, so these shares needn't show which atom is held most loosely.", "At 300 K its phonons are strongly damped. Heat then also shifts their frequencies, which is left out, and can change the value by a third or more.", "A separate calculation of its harmonic spectrum, by frozen waves, found no imaginary mode at its own wavevectors."]}, "run_times": {"this_property": ["Drawing of randomly displaced supercells: 1 s on 4 vCPUs (AMD EPYC).", "r²SCAN+rVV10 single point, 122 runs: from 6 s (36 atoms, 6 k-points) to 50 s (60 atoms, 9 k-points) on 16 vCPUs (Intel Xeon), summing to 34 min.", "r²SCAN DFPT permittivity and Born charges with their ground state (12 atoms, 45 k-points, further k-points of its own for the field's response): 41 s on 16 vCPUs (Intel Xeon).", "phono3py and FourPhonon, phonon Boltzmann transport with three-phonon scattering and randomly sampled four-phonon processes, after a fit of force constants to given forces (12 atoms, 770 three-phonon q-points): 5.7 min on 16 vCPUs (AMD EPYC).", "Together these used 11 vCPU-hours."]}}